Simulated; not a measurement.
{"material": "amorphous Si₇₆Te₂₄ oxide", "family": "optical oxide films and glasses", "design": {"base": "Si", "second": "Te", "second_percent": 24, "third": null, "third_percent": 0, "fourth": null, "fourth_percent": 0}, "nominal_atomic_percent": {"O": 66.67, "Si": 25.33, "Te": 8.0}, "method": "The learned potential PET-MAD-S 1.6 cooled 6 melts of about 100 atoms (starting temperature 3800 to 4500 K) at 84 to 99 K/ps, with its pressure corrected to DFT's, to 45% of their starting temperature, and then to 300 K in a few ps. r²SCAN+rVV10 then relaxed each glass's atoms and volume at 0 K. Springs kept the hot anions from pairing. So fast a quench leaves more disorder than a real glass has, and the composition may really crystallise or unmix. VASP then calculated the cells in r²SCAN+rVV10 at one k-point, without spin. A cell counts as relaxed if no force is over 0.15 eV/Å. A learned potential proposes how the ions follow a strain or a field, and directions in which it slides are pinned. That can leave one cell's modulus a fifth too high. The moduli are Voigt's averages, an upper bound. Neighbours are counted within 1.32 times the cation's usual distance to its three nearest anions, and their means are over the cations. The mean bond length averages each kind of bond's median. The formation energy is from the elements' crystals and molecules, whose runs had their own cutoff and k-meshes, with no correction. The electrons' responses are plain r²SCAN's. The spectrum is of independent electrons on a finer mesh, with the empty bands raised by HSE06's shift. Tauc's line is fitted where α is 30,000 to 200,000 per cm, and no gap is given where it ends well below the cells' lowest transitions. The index is at 633 nm, from ε∞ in a finite field, with that spectrum's dispersion.", "check_against_measurements": {"summary": "Against measurements on dense films and bulk glasses of oxides and oxynitrides, this method's mean error, and its root-mean-square error in a change, were: density 1% low and 5% (45 cases); Young's modulus 18% low and 21% (29 cases); index 1% high and 3% (34 cases); dielectric constant κ 3% low and 37% (76 cases); Tauc gap 13% low and 23% (31 cases, and 1 with no value). Over amorphous materials of all sorts, they were 1% high and 2% for 50 bond lengths, and 1% high and 13% for 53 coordination numbers. No formation energy or thermal conductivity was compared.", "properties": {"density": {"bar": "met", "least_change_taken_as_resolved": "12%"}, "Young's modulus": {"bar": "missed, with an error in a change of 21% (23% among films), against a bar of 11% and 64% for predicting no change", "least_change_taken_as_resolved": "26%"}, "refractive index": {"bar": "missed, with an error in a change of 4.1% among films, against a bar of 3.5% and 19% for predicting no change", "least_change_taken_as_resolved": "7%"}, "dielectric constant κ": {"bar": "missed, with an error in a change of 37% (45% among films), against a bar of 15% and 90% for predicting no change", "least_change_taken_as_resolved": "57%"}, "Tauc gap": {"bar": "missed, with an error in a change of 23%, against a bar of 9% and 39% for predicting no change", "least_change_taken_as_resolved": "26%"}, "mean bond length": {"bar": "missed, with an error in a change of 2.7% among films, against a bar of 2% and 22% for predicting no change", "least_change_taken_as_resolved": "4%"}, "mean coordination number": {"bar": "missed, with an error in a change of 13% (15% among films), against a bar of 10% and 69% for predicting no change", "least_change_taken_as_resolved": "17%"}}}, "density_g_per_cm3": {"mean": 3.076, "standard_error": 0.031, "cells": 6}, "youngs_modulus_gpa": {"mean": 54.636, "standard_error": 1.79, "cells": 6}, "refractive_index": {"mean": 1.625, "standard_error": 0.012, "cells": 4}, "static_dielectric_constant": {"mean": 5.801, "standard_error": 0.211, "cells": 4}, "tauc_gap_ev": {"mean": 4.138, "standard_error": 0.207, "cells": 4}, "mean_coordination": {"mean": 3.96, "standard_error": 0.006, "cells": 6}, "mean_bond_length_angstrom": {"mean": 1.699, "standard_error": 0.002, "cells": 6}, "formation_energy_ev_per_atom": {"mean": -2.503, "standard_error": 0.005, "cells": 6}, "reuss_lower_bound_on_youngs_modulus_gpa": 46.288, "neighbours": {"O": {"Si": {"number": 1.518, "median_distance_angstrom": 1.621}, "Te": {"number": 0.462, "median_distance_angstrom": 1.955}}, "Si": {"O": {"number": 4.0, "median_distance_angstrom": 1.621}}, "Te": {"O": {"number": 3.833, "median_distance_angstrom": 1.955}}}, "spectrum": {"note": "Near and below the gap it includes the defect states that so fast a quench leaves.", "photon_energy_ev": [3.1, 3.6, 4.1, 4.6, 5.1, 5.6, 6.1, 6.6, 7.1], "epsilon_2": [0.0, 0.039, 0.031, 0.064, 0.335, 0.703, 0.97, 1.104, 1.436]}, "notes_on_the_results": {"remarks": ["HSE06's highest filled and lowest empty levels at Γ, which may be a defect's, lie 4.39, 3.56, 4.72, 3.52 eV apart in the cells. It puts the six levels on each side of the gap 1.01 eV further apart, on average, than r²SCAN does.", "Tauc's line is fitted to the cells' mean r²SCAN spectrum of independent electrons, raised by that much, where α is 30,000 to 200,000 cm⁻¹. α first reaches 10,000 cm⁻¹ at 4.20 eV and 100,000 cm⁻¹ at 5.60 eV.", "The cells' own indices are 1.616, 1.647, 1.596, 1.642, and those cells' mean density is 3.079 g/cm³."]}, "run_times": ["melt and quench on the learned potential PET-MAD-S 1.6 (with VASP's single points, to correct its pressure), 6 runs (99 to 102 atoms): 4,293 to 6,871 s each on 4 vCPUs (AMD EPYC, Intel Xeon).", "r²SCAN+rVV10 relaxation in VASP, 6 runs (99 to 102 atoms): 397 to 938 s each on 16 vCPUs (AMD EPYC, Intel Xeon).", "r²SCAN response to a field in VASP, 4 runs (99 to 102 atoms): 843 to 2,574 s each on 16 vCPUs (AMD EPYC, Intel Xeon).", "r²SCAN+rVV10 force constants in VASP, 4 runs (99 to 102 atoms): 407 to 969 s each on 16 vCPUs (AMD EPYC, Intel Xeon).", "r²SCAN+rVV10 elastic constants in VASP, 6 runs (99 to 102 atoms): 849 to 1,845 s each on 16 vCPUs (AMD EPYC).", "HSE06 levels in VASP, 4 runs (99 to 102 atoms): 162 to 218 s each on 16 vCPUs (AMD EPYC, Intel Xeon).", "r²SCAN optical spectrum in VASP, 4 runs (99 to 102 atoms): 373 to 774 s each on 16 vCPUs (AMD EPYC, Intel Xeon).", "r²SCAN response to a field in VASP (again, by damped steps, as the Born charges had missed their sum rule), 2 runs (99 to 102 atoms): 2,615 to 2,759 s each on 16 vCPUs (AMD EPYC)."]}